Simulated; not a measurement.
{"step": "Ir(hfac)(CO)2* → Ir(hfac)(CO)* + CO*", "covered_by": "C2H5*, 7 in the cell, or 4.3 a nm²", "abbreviations": {"hfac": "hexafluoroacetylacetonate, C5HO2F6"}, "face": "Ir(111)", "about": "Part of a network of reactions for the thermal atomic layer deposition of Ir on itself. The slab was cut from the crystal at rev-vdW-DF2's lattice (a = 3.859 Å), and is 11.1 Å thick, with its lowest 67% of atoms held. In rev-vdW-DF2's tests of this slab with Cl, CO and an adatom, a finer k-mesh than the energies' moved an energy of adsorption by up to 0.02 eV (1.0%), a wider cell (where the site was the same) by 0.05 eV (2.3%), and more held layers by 0.06 eV (2.9%), where the percentages are of those energies' mean size.", "method": "Plane-wave PAW DFT in our DFT code. rev-vdW-DF2 made the structures and vibrations, from starts that learned potentials proposed, and r²SCAN+rVV10, optB88-vdW and RPBE are single points on those structures. optB88-vdW is close kin to rev-vdW-DF2, so their agreement shows little. RPBE has no dispersion, so it binds large fragments too weakly, to the slab and to each other. A star marks what is adsorbed. Energies are electronic, with no zero-point energy unless they say so. PET-MAD ran with D3 dispersion. The slab is Ir150, with its lowest 100 atoms held, in a cell of 1.61 nm² by 32.5 Å, with a dipole correction. Its k-mesh is 2×2 shifted for structures and 3×3 shifted for energies, which are extrapolated from a Gaussian smearing of 0.2 eV. Each energy had a search for lower electronic states. rev-vdW-DF2's also tested for a magnet, and the other methods have spin only where it found one. In a bond or a structure the slab's atoms are marked (s) and the layer's (l), and z is from the slab's highest atom under the layer alone. Atoms count as bonded within 1.22 times the sum of their covalent radii plus 0.1 Å, and hollows of different stacking aren't told apart. Wavenumbers are with the slab held still, so by the reduced mass the stretch of a bond to one of its atoms is too low, by up to about half where that atom is much the lighter. The layer is held still too, so the stretch of a heavy atom's bond to one of its light atoms can be several times too low. The layer's copies are spectators, and whatever the equation names is added to them. Every structure has that same count, which stay whole on the slab but are arranged anew, and its energy is taken against the layer alone, as its own search arranged it, which needn't be the lowest way. What is added can squeeze the spectators into the rest of a small cell, which can cost more than on a wide face at this coverage. Only a metal atom that is added, bare or in a complex, may bond to spectators, and not if one of its ligands is their like. Any other bond to one counts as another species, and so as another step. Whether such a layer would form, or last at a process's temperature, isn't tested here. Each reactant and product is at its lowest found, in a cell of its own with the whole layer. But Ir(hfac)(CO)2* was sought by landing the free molecule, so a lower form may lie behind a barrier. A path may pass through such a form, and the values still count from the given one.", "the_layer_alone_in_rev-vdW-DF2": {"copies_by_their_bonds": {"C to 1 Ir": 7}}, "search": "The learned potential PET-MAD began 18 scans and 40 guesses with the bonds half made, tried tops in 96 further arrangements of the spectators, and refined the lowest. DFT tried 3 of its lowest paths, and a lower one may exist. Moves between sites, of the spectators too, are taken to be faster than the step.", "known_errors": ["Against 15 barriers of small molecules on Ru, Rh, Ir and NiAl, derived from measurements (three are those of functionals that match molecular beams, one of them RPBE), the mean absolute error was 0.41 eV (46% of the mean size) in rev-vdW-DF2, 0.50 (55%) in r²SCAN+rVV10, 0.35 (39%) in optB88-vdW and 0.16 (18%) in RPBE. On average rev-vdW-DF2 put the 7 from the gas 0.56 eV (77%) too low, the 5 splittings on the surface 0.29 eV (31%) too low and the 3 recombinations 0.28 eV (22%) too high. In rev-vdW-DF2, 29 differences between them of over 0.2 eV (0.87 on average) were 58% off, and 86% had the right sign. So rev-vdW-DF2 missed our pass mark (0.2 eV and 25%, with differences under 50% off and 85% right in sign). RPBE met it. Trends between faces are barely tested. No measured case had a halogen, a precursor or a large ligand, or was on Mo or a silicide.", "In all 26 whole reactions that were checked against tabulated enthalpies (of metal halides, carbonyls and RuO₄), all four methods put the way from the gaseous precursor to the film too far uphill, by a mean 1.6 to 1.9 eV a molecule (47% to 57% of the mean size). Their spread doesn't show this error, and how it's shared among the steps is unknown.", "That check is of clean faces. Among spectators only two values were checked, water's binding among O on Ru and CO's barrier to burning among O on Rh (with 0.44 of a layer, against the measured 0.5), and the mean absolute error was 0.18 eV (20% of the mean size) in rev-vdW-DF2, 0.33 (37%) in r²SCAN+rVV10, 0.18 (21%) in optB88-vdW and 0.27 (30%) in RPBE. These are too few for a pass.", "A lower arrangement may exist. A fragment that is no step's reactant has seldom had such a start.", "Of 161 random states and tops on covered faces, a search twice as long from another seed found one lower by over 0.1 eV for 29 (18%), by 1.12 eV at most, and only a higher one for 25. It found one for 1 of the 2 that had none.", "In 14 random cases with no spin in the narrower cells, VASP's r²SCAN+rVV10 gave the saddles' heights over their two ends within 0.008 eV of this program's on average (1.0% of their mean size), and 0.04 eV at worst."], "outcome": "The top is a saddle that was converged on DFT's forces, with a negative curvature along its mode. DFT relaxations from its two sides gave the structures before and after it. Those could stop at 0.05 eV/Å, so either may be a shelf and no true minimum.", "top_above_the_reactants_eV": {"covered": {"rev-vdW-DF2": 0.29, "r²SCAN+rVV10": 0.29, "optB88-vdW": 0.27, "RPBE": 0.29, "range": "0.02 eV, 7% of their mean size (0.02 eV without RPBE)"}, "clean": {"rev-vdW-DF2": 0.32, "r²SCAN+rVV10": 0.28, "optB88-vdW": 0.3, "RPBE": 0.22}}, "top_above_the_free_molecule_eV": {"covered": {"rev-vdW-DF2": -1.48, "r²SCAN+rVV10": -2.17, "optB88-vdW": -1.58, "RPBE": 1.65, "range": "3.82 eV, 222% of their mean size (0.69 eV without RPBE)", "signs": "differ, but only by RPBE's"}, "clean": {"rev-vdW-DF2": -2.53, "r²SCAN+rVV10": -3.34, "optB88-vdW": -2.54, "RPBE": 0.15}}, "rise_of_the_top_from_the_clean_face_eV": {"rev-vdW-DF2": 1.05, "r²SCAN+rVV10": 1.17, "optB88-vdW": 0.97, "RPBE": 1.49, "range": "0.52 eV, 44% of their mean size (0.20 eV without RPBE)", "signs": "agree"}, "rates": {"about": "By transition-state theory, at kT/h over the highest in free energy of the top and the two sides, with no tunnelling, diffusion or count of equivalent paths. Where two fragments meet, a constant is per site, and is to be multiplied by both coverages. The adsorbate's atoms vibrate harmonically on a rigid slab, with imaginary modes and those under 50 cm⁻¹ raised to that, which understates the entropy of what is loosely bound. They leave out the layer's own vibrations and the entropy of its arrangements. The products apart have no energy here, so no rise to them is counted.", "°C": [200, 300, 400], "forward": {"rev-vdW-DF2_zero_point_change_to_the_top_eV": -0.02, "rev-vdW-DF2_prefactor_over_the_top_at_300_°C_per_s": "6.7e+12", "log10_rate_constant_per_s": {"rev-vdW-DF2": [9.9, 10.5, 10.8], "r²SCAN+rVV10": [9.9, 10.4, 10.8], "optB88-vdW": [10.1, 10.6, 11.0], "RPBE": [9.9, 10.5, 10.9], "range": [0.2, 0.2, 0.2], "range_without_RPBE": [0.2, 0.2, 0.2]}}, "from_the_gas": {"about": "Of an ideal gas that is trapped at every collision, and then either leaves or takes this step, on 15 sites a nm². It assumes a free way to where the path begins, which may be a ready hole in the layer, so the real chance may be orders of magnitude lower.", "collisions_per_site_and_s_at_10_Pa": [3800.0, 3400.0, 3200.0], "log10_chance_per_collision_if_the_way_in_is_free": {"rev-vdW-DF2": [0.0, 0.0, 0.0], "r²SCAN+rVV10": [0.0, 0.0, 0.0], "optB88-vdW": [0.0, 0.0, 0.0], "RPBE": [-24.6, -21.4, -19.2], "range": [24.6, 21.4, 19.2], "range_without_RPBE": [0.0, 0.0, 0.0]}}}, "in_rev-vdW-DF2": {"apart": {"Ir(hfac)(CO)2*": "Ir to 3 Ir; C to 1 Ir (×2)"}, "along_the_path": {"before": {"eV_against_the_top_on_the_structures_mesh": -0.27, "parting_Ir1–C2_Å": 2.05, "bonded": "Ir to 3 Ir; C to 1 Ir (×2)"}, "top": {"eV_against_the_top_on_the_structures_mesh": 0.0, "parting_Ir1–C2_Å": 2.86, "bonded": "Ir to 3 Ir; C to 1 Ir (×2)"}, "after": {"eV_against_the_top_on_the_structures_mesh": -0.31, "parting_Ir1–C2_Å": 3.4, "bonded": "Ir to 3 Ir; C to 3 Ir; C to 1 Ir"}}, "at_the_top": {"bonds_to_the_slab_Å": {"Ir1–Ir(s)": [2.58, 2.71, 2.73], "C2–Ir(s)": [1.87], "C4–Ir(s)": [1.97]}, "own_bonds_Å": {"C2–O3": 1.17, "Ir1–C4": 1.98, "C4–O5": 1.19, "Ir1–O6": 2.07, "O6–C7": 1.27, "C7–C8": 1.4, "C8–C10": 1.39, "Ir1–O11": 2.05, "C10–O11": 1.28, "C10–C12": 1.54, "C12–F13": 1.35, "C12–F14": 1.35, "C12–F15": 1.35, "C7–C16": 1.54, "C16–F17": 1.35, "C16–F18": 1.35, "C16–F19": 1.35}, "bader_charge_e": -0.58, "bader_charges_e": {"Ir1": 0.62, "C2": 0.88, "O3": -1.11, "C4": 0.79, "O5": -1.09, "O6": -1.04, "C7": 0.79, "C8": -0.01, "C10": 0.77, "O11": -1.05, "C12": 1.76, "F13": -0.63, "F14": -0.62, "F15": -0.63, "C16": 1.77, "F17": -0.62, "F18": -0.63, "F19": -0.62}, "work_function_eV": {"the_layer_alone": 4.65, "with_it": 4.89}, "wavenumbers_cm-1": "112i 27 33 41 50 64 73 73 86 99 100 126 131 144 149 190 200 245 251 257 264 271 319 349 384 388 449 473 483 485 489 496 510 541 574 584 660 684 718 733 797 814 930 1072 1082 1091 1117 1126 1141 1202 1275 1420 1524 1528 1758 1894 3159", "to_the_nearest_spectators_Å": ["O5–H(l) 2.23", "O3–H(l) 2.40", "O5–H(l) 2.44"], "structure_Å": "Ir1 0.00 0.00 2.11; C2 2.63 1.05 1.72; O3 3.04 1.23 2.80; C4 0.75 -1.83 2.00; O5 1.21 -2.51 2.86; O6 -1.01 -0.84 3.72; C7 -1.36 -0.26 4.79; C8 -1.31 1.10 5.08; H9 -1.70 1.46 6.03; C10 -0.71 2.02 4.21; O11 -0.14 1.80 3.09; C12 -0.66 3.49 4.65; F13 -1.46 3.74 5.71; F14 0.60 3.83 5.01; F15 -1.04 4.30 3.65; C16 -1.86 -1.25 5.87; F17 -2.97 -1.90 5.46; F18 -2.15 -0.62 7.03; F19 -0.91 -2.17 6.12; Ir(s) -1.02 0.66 -0.16; Ir(s) 0.36 -1.74 0.07; Ir(s) 1.73 0.72 0.12; H(l) -0.14 -4.22 2.45; H(l) 5.05 2.50 2.44; H(l) 1.99 -4.81 2.68"}}, "notes": ["In RPBE the reactant lies above the free molecule at this structure, so barriers and rates from that state mean little there."], "doubts": ["The barrier to getting through the layer from the gas has no estimate here, and may be what limits this step."], "run_times": ["a search for a fragment's layers with the learned potential PET-MAD (262 atoms): 10,130 s on 16 vCPUs (Intel Xeon).", "anneals by molecular dynamics, and relaxations with a learned potential, and not DFT (199 atoms): 53 s on one shared H100.", "relaxations with a learned potential, and not DFT (199 atoms): 1 s on one shared H100.", "rev-vdW-DF2 relaxation of a slab in our DFT code, 4 runs (199 atoms): 305 to 368 s each on 16 vCPUs (AMD EPYC, Intel Xeon).", "a run of our DFT code that needed more memory, 2 runs (199 atoms): 445 to 668 s each on 16 vCPUs (Intel Xeon).", "rev-vdW-DF2 single point on a slab in our DFT code, with a search for lower electronic states, 3 runs (199 to 218 atoms): 697 to 874 s each on 32 vCPUs (AMD EPYC).", "a search for a fragment's poses with the learned potential PET-MAD (169 atoms): 2,943 s on 16 vCPUs (AMD EPYC).", "a search for a step's saddles with the learned potential PET-MAD, 2 runs (169 to 218 atoms): 1,190 to 4,376 s each on 16 vCPUs (AMD EPYC).", "a search for a fragment's poses among spectators with the learned potential PET-MAD (218 atoms): 4,091 s on 16 vCPUs (AMD EPYC).", "rev-vdW-DF2 search for a saddle and its ends in our DFT code, with the learned potential PET-MAD choosing the steps (218 atoms): 3,803 s on 16 vCPUs (AMD EPYC).", "r²SCAN+rVV10 single point on a slab in our DFT code, with a search for lower electronic states (199 atoms): 2,529 s on 16 vCPUs (Intel Xeon).", "optB88-vdW single point on a slab in our DFT code, with a search for lower electronic states (199 atoms): 269 s on 16 vCPUs (AMD EPYC).", "RPBE single point on a slab in our DFT code, with a search for lower electronic states (199 atoms): 224 s on 16 vCPUs (AMD EPYC).", "rev-vdW-DF2 single point on a slab in our DFT code, with a search for lower electronic states (199 atoms): 131 s on 16 vCPUs (Intel Xeon).", "r²SCAN+rVV10 single point on a slab in our DFT code, with a search for lower electronic states (218 atoms): 428 s on 32 vCPUs (AMD EPYC).", "optB88-vdW single point on a slab in our DFT code, with a search for lower electronic states (218 atoms): 241 s on 32 vCPUs (AMD EPYC).", "RPBE single point on a slab in our DFT code, with a search for lower electronic states (218 atoms): 169 s on 32 vCPUs (AMD EPYC).", "rev-vdW-DF2 force constants of an adsorbate by finite differences in our DFT code, 4 runs (218 atoms): 2,493 to 4,900 s each on 16 vCPUs (AMD EPYC, Intel Xeon)."]}